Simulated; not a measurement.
{"formula": "Sr4GeTe5", "space_group": "I4", "property": "spin–orbit splittings at the band edges", "method": {"name": "r²SCAN with spin–orbit coupling", "program": "dft", "known_error": "In our tests on 11 semiconductors with no atom heavier than tellurium, r²SCAN's split-off energies were typically 5% under the measured ones (in Carrier and Wei, arXiv:cond-mat/0403409), while its gaps are usually too narrow, and its spin splittings have had only one test against measurement (Sakano et al., arXiv:1205.3005)."}, "notes": ["The bands, and so the gap, were made self-consistent with spin–orbit coupling, with no atom moved.", "Coordinates of k are in the reciprocal axes of the conventional cell.", "The remaining notes are on the crystal's structure and ground state.", "The gap in r²SCAN+rVV10 is typically 20 to 30% too narrow, by our tests.", "With spin–orbit coupling a gap in r²SCAN+rVV10 is usually too narrow, so it needn't be nearer the real one than the gap without."], "values": {"r²SCAN_gap_without_the_coupling_eV": 2.21, "r²SCAN_gap_with_the_coupling_eV": 2.0, "valence_top_at": "near k = (0.17, 0, 0)", "conduction_bottom_at": "zone-boundary point k = (0.5, 0.5, 0)", "valence_spin_splitting_meV": 170, "valence_spin_splitting_coefficient_α_eV_Å": 0.77, "conduction_spin_splitting_meV": 0, "conduction_spin_splitting_coefficient_α_eV_Å": 0.05}, "structure": {"cell": {"a": 10.361, "c": 6.616}, "sites": [["Sr", "8c", 0.0971, 0.301, 0], ["Ge", "2a", 0, 0, 0.4568], ["Te", "2a", 0, 0, 0.0395], ["Te", "8c", 0.0957, 0.2864, 0.4991]], "relaxed_in": "r²SCAN+rVV10", "starting_structure": "a calculated one from the Alexandria database"}, "ground_state": {"method": "r²SCAN+rVV10", "program": "dft", "energy_above_hull_meV_per_atom": 57, "magnetic_order": "none"}, "notes_on_the_results": {"notes": ["Without the coupling, neither edge is a threefold level that lies clear of the other bands, so no split-off energy is given.", "Spins at the valence edge: the next level's spin isn't opposed to the edge's. The edge and the nearest level with an opposed spin lie 173 meV apart. The edge lies 0.101 Å⁻¹ from Γ, where time reversal makes them meet, and 63 meV higher than the band there. Near Γ they part by 2αk, with a linear coefficient α of 0.77 eV Å across [0 0 1] and next to nothing along it. The spins circle round the point at right angles to k, in Rashba's pattern. Their component along any one axis makes up at most 50% of their squared length, with each direction of k weighted by its splitting squared. Rashba's pattern makes up 100% of the spins' squared length, with the same weights.", "Spins at the conduction edge: the band's two branches lie within 1 meV of each other. Near the zone-boundary point k = (0.5, 0.5, 0) they part by 2αk, with a linear coefficient α of 0.05 eV Å roughly along [1 3 0] and next to nothing across it. The spins keep mostly to one axis, along [3 −2 0]. Their component along it makes up 95% of their squared length, with each direction of k weighted by its splitting squared. The points that are equivalent to it, or nearly, have other axes, and over them all the share is 48%. Rashba's pattern makes up 40% of the spins' squared length, with the same weights."]}, "run_times": {"this_property": ["r²SCAN single point, 2 runs (10 atoms): 9 s (32 k-points) and 21 s (108 k-points) on 4 vCPUs (AMD EPYC).", "r²SCAN single point with band energies, 4 runs (10 atoms, 32 k-points): from 15 s (bands at 10 k-points) to 32 s (bands at 40 k-points) on 4 vCPUs (AMD EPYC), summing to 93 s.", "r²SCAN+SOC single point with band energies (10 atoms, 32 k-points, with a search for the band edges over many further k-points): 53 s on 16 vCPUs (AMD EPYC).", "Together these used 22 vCPU-minutes."]}}